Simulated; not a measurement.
{"formula": "K2PdSe10", "space_group": "Pbam", "property": "relaxed structure and ground state", "method": {"name": "PBEsol", "program": "VASP 6.6.1", "in_general": "The crystal is relaxed with density functional theory in VASP, a plane-wave PAW code, using PBEsol, a GGA functional, with spin. DFT starts from a learned potential's guess (PET-MAD or PET-OMat) where that lies near the starting structure, and from the starting structure too where the guess goes far. A few collinear magnetic orders are tried wherever a moment survives, and the relaxation keeps the starting symmetry unless such an order lowers it. All this is at 0 K, for perfectly ordered crystals, without zero-point energy, spin–orbit coupling, a Hubbard U or long-range dispersion forces. VASP gives the energies, forces and stresses, and our own optimiser moves the atoms and the cell, with the stress corrected for the finite cutoff."}, "values": {"volume_Å3_per_atom": 28.16, "density_g_per_cm3": 4.42, "formation_energy_eV_per_atom": -0.377, "band_gap_eV": 0.55, "least_direct_gap_eV": 0.55, "magnetic_order": "none"}, "structure": {"cell": {"a": 8.193, "b": 16.223, "c": 11.017}, "sites": [["K", "4g", 0.2203, 0.1236, 0], ["K", "4h", 0.2377, 0.3877, 0.5], ["Pd", "4e", 0, 0, 0.252], ["Se", "4g", 0.1513, 0.4142, 0], ["Se", "4h", 0.1676, 0.1744, 0.5], ["Se", "8i", 0.0293, 0.8516, 0.2368], ["Se", "8i", 0.1567, 0.653, 0.3302], ["Se", "8i", 0.1981, 0.3258, 0.1685], ["Se", "8i", 0.2048, 0.5144, 0.2653]], "relaxed_in": "PBEsol", "starting_structure": "a measured one from the Crystallography Open Database", "before_relaxation": {"space_group": "Pbam", "cell": {"a": 8.293, "b": 16.432, "c": 10.987}, "sites": [["K", "4g", 0.2224, 0.1256, 0], ["K", "4h", 0.2329, 0.3881, 0.5], ["Pd", "4e", 0, 0, 0.2515], ["Se", "4g", 0.1464, 0.4106, 0], ["Se", "4h", 0.1729, 0.1763, 0.5], ["Se", "8i", 0.0353, 0.8535, 0.2322], ["Se", "8i", 0.1555, 0.6524, 0.3329], ["Se", "8i", 0.1992, 0.3249, 0.1666], ["Se", "8i", 0.2083, 0.5175, 0.2692]]}}, "measured": ["The calculation began from the structure of COD 8107492 (Kim, Zeitschrift für Kristallographie - New Crystal Structures, 2023, doi:10.1515/ncrs-2023-0081)."], "notes_on_the_results": {"notes": ["Relaxed K₂PdSe₁₀: space group Pbam, 52 atoms in the primitive cell, 28.16 Å³ per atom, 4.42 g/cm³", "Neighbours: K1 and K2 have 10 Se at 3.31 to 3.81 Å [2 more Se at 4.33 to 4.41 Å]. Pd has 4 Se at 2.43 Å [PdSe₄ square]. Se1, Se2, Se4 and Se5 have 2 Se at 2.38 to 2.39 Å (103 to 107° apart) and 2 K at 3.51 to 3.81 Å. Se3 and Se6 have 1 Se at 2.39 Å, 1 Pd at 2.43 Å (Se–Se–Pd 106 to 107°) and 2 K at 3.31 to 3.52 Å. The shortest K–Pd distance is 3.87 Å.", "DFT ends in this structure both from the starting structure and from a learned potential's guess.", "Formation energy: −0.377 eV per atom, from bcc K (space group Im-3m), fcc Pd (space group Fm-3m, ferromagnetic in PBEsol, unlike the real metal) and trigonal Se (space group P3_121).", "Magnetism: no moments survive from a start with parallel spins.", "Band gap (PBEsol): 0.55 eV, direct, at Γ."]}, "run_times": {"this_calculation": ["The learned potential PET-MAD, first guess at the structure, which DFT may not use (52 atoms): 24 s on 4 vCPUs (AMD EPYC).", "VASP, PBEsol single point, 5 runs (52 atoms): from 5.7 min (4 k-points, spin-polarised, light settings) to 17 min (32 k-points) on 32 vCPUs (AMD EPYC), summing to 58 min.", "The learned potential PET-OMat, finite-difference Hessian to precondition DFT's relaxation, 2 runs (52 atoms): 19 to 20 s each on 4 vCPUs (AMD EPYC).", "VASP, PBEsol relaxation, 2 runs (52 atoms): 16 min (4 k-points, 4 steps) and 33 min (8 k-points, 5 steps) on 32 vCPUs (AMD EPYC).", "VASP, PBEsol single point with band energies (52 atoms, 16 k-points, bands at 40 k-points): 35 min on 32 vCPUs (AMD EPYC).", "Together these used 76 vCPU-hours."]}}